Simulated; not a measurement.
{"formula": "SiC", "space_group": "P6_3mc", "property": "point defect", "of": {"defect": "C on Si's site", "site": ["Si", "2a", 0, 0, 0]}, "method": {"name": "r²SCAN supercell at one k-point, searched from several starting structures in PBEsol, corrected for its size, and set against HSE06's band edges, with the energies of the states that are stable or nearly so from a larger supercell of 184 atoms", "program": "VASP 6.6.1, with our DFT code for the band edges and the permittivity, and pydefect 0.10.1 for the correction", "known_error": "This sort of defect wasn't checked systematically, but donors' levels deeper than 0.1 eV were 0.4 eV from measured ones on average, and anion vacancies' 0.6 eV; formation energies were 0.5 eV off for Schottky and Frenkel pairs, nearly all in halides, and a like calculation of neutral oxygen vacancies was 0.8 eV off; those tests had no larger supercell."}, "notes": ["An electron that might trap itself beside it wasn't sought. Only the nearest neighbours are listed, so longer bonds may be left out. An element's sites are numbered in the order in which the structure lists them. HSE06 often makes so wide a gap too narrow, by a few tenths of an eV or, in the widest, by over 2 eV, so levels may lie further from one edge or both than is given, and one just inside the true gap may be missed. The edges' error also passes into the formation energies of charged states, and of those with a shallow or localised carrier.", "The remaining notes are on the crystal's structure and ground state.", "A crystal with this formula and space group has been made, but this one began from another, predicted structure, and needn't have the same arrangement of atoms.", "The gap in r²SCAN is typically 20 to 30% too narrow, by our tests."], "caution": "Some of these results are doubtful; see the notes after them.", "values": {"host_band_gap_eV": 3.14, "stable_charges": [0], "transition_levels": [], "formation_energy_with_fermi_level_at_valence_band_top_eV": {"0": 3.27}, "formation_energy_with_fermi_level_in_mid_gap_eV": 3.27, "growth_for_these_energies": {"favours_the_defect": "most", "chemical_potentials_from_elements_at_0_K_eV": {"C": 0.0, "Si": -0.6}, "in_equilibrium_with": ["elemental C"]}, "opposite_growth": {"chemical_potentials_from_elements_at_0_K_eV": {"C": -0.6, "Si": 0.0}, "in_equilibrium_with": ["elemental Si"], "adds_to_formation_energy_eV": 1.2}}, "structure": {"cell": {"a": 3.078, "c": 10.076}, "sites": [["Si", "2a", 0, 0, 0], ["Si", "2b", "1/3", "2/3", 0.2501], ["C", "2a", 0, 0, 0.1874], ["C", "2b", "1/3", "2/3", 0.4381]], "relaxed_in": "r²SCAN", "starting_structure": "a calculated one from the Alexandria database"}, "ground_state": {"method": "r²SCAN", "program": "our DFT code", "energy_above_hull_meV_per_atom": 0, "magnetic_order": "none"}, "notes_on_the_results": {"notes": ["Charges from +2 to −2 were calculated, in a supercell of 96 atoms whose images lie 10.1 Å apart. There, at one mean-value k-point, away from Γ, VASP relaxed 35 defect structures with PBEsol, and then, with r²SCAN, the best at each charge that the defect held. A relaxation stops, often at its first step in the second functional, once it is predicted to gain under 4 meV more in the first or 8 meV in the second, and that gain is counted. One that runs out of steps may have up to 50 meV left. The size correction (after Kumagai and Oba) uses a static permittivity of 9.8 to 10.4 by axis. Each of two sites of Si had its own search through the charges. The numbers here are for the site Si1, on which the defect costs least in r²SCAN, to within 0.1 eV, in mid-gap.", "Aligned by the mean electrostatic potential, HSE06's valence-band top lies 0.49 eV below r²SCAN's, and its conduction-band bottom 0.04 eV above r²SCAN's, whose gap is 2.61 eV with the supercell's settings. Unless it is said below, a deep level stays put while those edges move, so its depth changes by that edge's shift.", "With r²SCAN, VASP also relaxed the states that are stable or nearly so in a larger supercell, of 184 atoms whose images lie 13.0 Å apart, and corrected them likewise. That changed their energies by −0.02 eV at 0. The results include those changes, while the structures and any other state's energy are the first cell's. Counting from the valence-band top, the first cell alone gave no level in the gap.", "The defect is neutral at every Fermi level, with no level in the gap.", "At a charge of 0, it has 4 C at 1.67 Å, where Si had 4 C at 1.88 Å.", "The levels on the other site are only for information, and are from r²SCAN's energies in the first supercell, counted from HSE06's valence-band top. On Si2 it costs 0.04 eV more in mid-gap, and has no level in the gap.", "With the Fermi level at the valence-band top, the formation energy is 4.69 eV at a charge of +2 and 10.64 eV at −2. By these runs those charges are never stable, and in a larger cell the defect may not keep them.", "The remaining notes are on the crystal's structure and ground state.", "Another structure of this formula is level with the crystal within the error of its estimate. The estimate rests on a stored DFT result in VASP's r²SCAN, shifted by a fit to the scale of our DFT code's r²SCAN. Only the shift depends on a structure that a learned potential relaxed."]}, "run_times": {"this_property": ["Our DFT code, r²SCAN single point (8 atoms, 192 k-points): 10 s on 4 vCPUs (Intel Xeon).", "Our DFT code, HSE06 single point with band energies (8 atoms, 192 k-points, bands at 2 k-points): 10 s on 16 vCPUs (Intel Xeon).", "Our DFT code, r²SCAN single point with band energies (8 atoms, 300 k-points, bands at 4 k-points): 7 s on 4 vCPUs (Intel Xeon).", "Our DFT code, r²SCAN DFPT Γ-point phonons, permittivity and Born charges with their ground state (8 atoms, 192 k-points, 192-point k-mesh for the density and further k-points of its own for the field's response): 13 s on 16 vCPUs (Intel Xeon).", "pydefect, finite-size charge corrections, 38 runs: 2 to 4 s each on 4 vCPUs (AMD EPYC), summing to 2.0 min.", "Its runs, timed or not, include those on the perfect crystal, and any on an element, but not those behind its hull of competing phases."]}}